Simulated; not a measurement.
{"material": "amorphous SiO₂/largely crystalline HfO₂ with an oxide layer of 50% Al and 50% Mg, at 3.6×10¹⁴ cations/cm²", "family": "thinner and thicker dipole layers between amorphous silica and largely crystalline hafnia", "design": {"dopant": "Mg", "codopant": "Al", "share": 50, "cations": 4}, "added_cations_1e14_per_cm2": {"Al": 1.81, "Mg": 1.81}, "method": "Learned potentials made this structure. NEP89 quenched the two films, and PET-MAD relaxed them, and then, with every mass set to 25 u, melted the middle of the stack at 5000 K, held it at 3200 K for 4.5 ps, cooled it to 1400 K in 9 ps and then to 100 K, and relaxed it. r²SCAN at 500 eV (PAW, Γ point, dipole correction) then relaxed it for up to 12 steps, towards 0.12 eV/Å. Atoms tagged 0 stayed where the potentials put them, and those tagged 2 moved as one body. The undoped stacks' and crystalline oxides' values were calculated beforehand in the DFT code, with the same PAW files. A threshold shift is the vacuum step of a blank, which is the same stack with a layer of HfO₂, less this stack's. The blank's layer has as many cations as this one. What HSE06 adds to the blank is taken from a blank with eight. No cell was tested for whether bonds still join the silica to the hafnia.", "check_against_measurements": "At this dose the method failed its check. With La, Al and Y, mean shifts from the blank were 0.165 V off, where predicting no shift gives 0.166, though the three came out in the measured order. From the stack with no layer, which wasn't the check's zero, they were 0.05 V off. The measured values were interpolated or scaled from other doses, and the other elements and quantities are unchecked at this one. Measured with Al alone, in other stacks: +40 mV for each 10¹⁴/cm² (Suarez-Segovia et al., IEEE Electron Device Letters), and +0.12 V for 0.56 nm of its oxide (Zheng et al., IEEE Transactions on Electron Devices, 2022). Measured with Mg alone, in other stacks: −0.2 V (Ritzenthaler et al., ICICDT 2015) and −0.5 V (Sato et al., VLSI Symposium 2008), both at unknown doses.", "limits": "There is no silicon channel, gate metal or fixed charge, and the layer was put at the interface by hand. The potentials have no explicit long-range electrostatics. PET-MAD's energies favour large dipoles more than r²SCAN's do, so it probably exaggerates differences between layers. The slab's free faces can set its gap. The melt's height is fixed by an assumed volume for each oxide, which the added thickness mostly repeats.", "note": "This is one small glass. Its step scatters from glass to glass by 0.6 to 1.2 V, depending on the layer, so only the mean of many is a prediction. A state's shares are as the DFT code divides it among the atoms, and another division would give other shares.", "zero_of_the_shifts": "The blank only adds HfO₂ to HfO₂, which should shift nothing, yet its vacuum step lies 0.21 ± 0.05 V from that of the stack with no layer, for an unknown cause. So the zero of these shifts is unsure by about that much, and those from the blank were mostly more negative than the measured ones. This layer's mean shift is negative from the blank and positive from the stack with no layer, so the calculation doesn't show which way it moves a threshold.", "threshold_shift_of_all_cells_V": {"mean": -0.054, "standard_error": 0.075, "cells": 126, "mean_from_the_stack_with_no_layer": 0.156}, "r2SCAN": {"vacuum_step_hafnia_less_silica_eV": -0.033, "slab_gap_eV": 4.362, "highest_filled_state_shares": {"Si": 0.0, "O": 0.96, "Hf": 0.04, "Mg": 0.0, "Al": 0.0}, "lowest_empty_state_shares": {"Si": 0.01, "O": 0.41, "Hf": 0.57, "Mg": 0.01, "Al": 0.01}, "threshold_shift_V": -0.466, "largest_force_left_eV_per_angstrom": 0.06, "dopants": {"Al": {"effective_coordination_number": 3.96, "oxygen_bond_angstrom": 1.777, "share_of_its_oxygens_on_Si": 0.5, "share_of_its_oxygens_on_Hf": 0.5}, "Mg": {"effective_coordination_number": 4.26, "oxygen_bond_angstrom": 2.029, "share_of_its_oxygens_on_Si": 0.62, "share_of_its_oxygens_on_Hf": 0.5}}, "Si_O_Si_bridges": 40, "oxygens_on_one_Si": 17, "O_O_bonds": 0}, "structure_from_the_learned_potentials": {"cell_angstrom": [10.5, 10.5, 29.0], "elements": "Si O O Si Si Si Si O O Si Si O Si O O O O O O Si O O Si O O O O Si O Si O Si O O O O O O Si O O O Si O Si O Si Si O Si O Si Si O O Si O O O O O O O Si O Si O O O O O O O O O O Hf O O O O O O Hf Hf O Hf Hf Hf Hf O Hf O O Hf Hf Hf O O O O O O Hf Hf O O O O O O O Hf O O Hf O O O O O Hf O Hf O O O O O O O Hf O Hf O Hf Hf O O O Hf O Hf Hf O O O O O Mg Al Mg Al", "tags": "111001111100101010001101100110101000101010111000011100101001101101110101111211211211111112111211211121221121112122111221211122121221121121112211111111111", "positions_angstrom": [[0.769, 2.739, 12.542], [4.187, 4.684, 10.704], [3.527, 7.612, 11.339], [3.596, 3.694, 6.844], [5.059, 10.08, 8.664], [7.732, 7.912, 13.844], [3.68, 5.941, 11.577], [5.962, 1.249, 15.382], [5.838, 8.752, 11.477], [0.098, 8.673, 13.843], [6.963, 6.134, 8.431], [6.933, 4.547, 8.722], [0.346, 10.327, 11.283], [4.485, 0.013, 5.453], [6.951, 9.238, 14.443], [4.47, 0.942, 7.967], [2.96, 1.076, 14.481], [0.477, 1.61, 8.11], [4.698, 9.013, 7.516], [1.615, 8.083, 7.302], [5.929, 1.936, 12.478], [10.28, 5.799, 9.61], [4.222, 6.594, 6.796], [0.188, 3.993, 11.689], [7.842, 3.309, 11.099], [10.227, 4.294, 7.453], [6.672, 10.283, 8.83], [4.265, 9.102, 11.354], [6.941, 4.268, 13.326], [5.058, 1.201, 6.45], [3.587, 8.601, 15.082], [3.952, 9.093, 6.052], [9.94, 10.481, 9.936], [4.401, 7.62, 5.516], [2.312, 8.982, 6.093], [0.42, 6.954, 7.23], [3.877, 10.148, 12.488], [8.428, 6.353, 7.728], [4.248, 3.264, 9.902], [5.656, 6.439, 7.539], [7.849, 7.504, 12.274], [4.059, 3.789, 8.391], [7.23, 2.898, 12.565], [3.446, 2.172, 10.773], [7.17, 3.211, 9.619], [4.502, 2.638, 6.0], [7.608, 0.792, 7.931], [0.862, 3.185, 7.928], [8.03, 2.126, 8.802], [6.55, 7.322, 11.337], [6.693, 6.826, 14.492], [0.823, 4.834, 10.436], [9.959, 5.845, 7.969], [2.048, 3.235, 6.827], [9.246, 7.935, 14.346], [10.395, 0.1, 8.364], [6.911, 6.966, 9.819], [1.39, 3.783, 9.354], [3.802, 5.15, 6.195], [4.15, 9.781, 9.915], [1.207, 7.55, 13.478], [8.996, 0.065, 7.502], [0.234, 2.6, 14.129], [5.283, 2.67, 15.648], [0.916, 9.347, 8.103], [9.256, 2.308, 14.874], [5.719, 2.608, 9.866], [10.103, 9.546, 12.54], [6.688, 1.162, 6.615], [1.963, 5.837, 11.032], [2.917, 7.122, 7.711], [5.503, 6.243, 12.003], [4.369, 0.218, 17.586], [3.939, 2.376, 19.457], [10.362, 5.577, 18.504], [6.747, 0.378, 23.547], [7.625, 3.333, 17.765], [1.486, 0.894, 19.31], [8.676, 6.154, 21.907], [9.109, 7.619, 19.726], [9.716, 8.275, 16.783], [9.941, 4.114, 21.165], [4.517, 3.325, 14.296], [5.353, 7.889, 15.832], [0.357, 4.132, 17.295], [9.249, 10.064, 18.715], [0.146, 9.861, 17.274], [5.496, 6.305, 18.761], [0.213, 2.468, 20.187], [5.274, 5.954, 22.416], [1.065, 8.782, 18.78], [5.549, 2.478, 20.677], [6.964, 9.717, 17.04], [3.587, 9.546, 22.375], [5.95, 10.439, 18.76], [10.346, 6.024, 20.516], [7.613, 7.732, 21.201], [4.056, 10.178, 19.885], [2.31, 3.053, 12.953], [2.162, 10.226, 16.943], [6.659, 4.956, 23.39], [1.324, 2.258, 16.577], [0.379, 7.655, 21.671], [5.507, 9.997, 22.356], [3.105, 9.005, 18.56], [6.67, 8.576, 19.453], [7.42, 2.821, 21.457], [6.13, 6.329, 20.656], [6.796, 6.966, 17.202], [3.463, 7.653, 20.0], [1.998, 2.617, 21.291], [9.53, 2.897, 18.533], [2.751, 0.689, 21.119], [6.072, 8.025, 22.527], [9.171, 3.484, 16.024], [5.4, 5.292, 13.919], [1.612, 4.841, 15.721], [6.392, 0.41, 20.739], [4.632, 4.241, 21.393], [8.899, 0.887, 15.654], [3.52, 6.686, 22.919], [2.951, 4.271, 20.193], [3.896, 2.754, 16.534], [8.171, 8.207, 17.969], [8.555, 9.412, 21.818], [9.899, 0.946, 21.262], [1.618, 9.459, 10.958], [8.911, 2.541, 23.496], [3.976, 5.132, 18.738], [1.847, 5.78, 20.884], [4.467, 1.432, 21.943], [3.978, 1.625, 12.625], [0.612, 1.35, 11.799], [8.189, 1.07, 22.377], [0.783, 9.64, 14.974], [10.221, 9.413, 20.528], [8.313, 4.197, 22.592], [6.581, 1.888, 18.665], [1.615, 3.49, 18.794], [6.888, 4.746, 18.766], [2.47, 7.813, 21.674], [1.465, 9.744, 21.423], [2.832, 1.624, 17.895], [2.376, 3.071, 15.051], [4.458, 6.157, 15.508], [6.383, 3.699, 16.175], [8.347, 2.185, 13.529], [4.489, 7.892, 17.655], [3.464, 5.635, 13.167], [1.544, 7.694, 11.558], [2.554, 10.02, 15.172], [2.554, 6.584, 14.704], [7.27, 0.119, 15.514]]}, "structure_after_r2SCAN": {"cell_angstrom": [10.5, 10.5, 29.0], "elements": "Si O O Si Si Si Si O O Si Si O Si O O O O O O Si O O Si O O O O Si O Si O Si O O O O O O Si O O O Si O Si O Si Si O Si O Si Si O O Si O O O O O O O Si O Si O O O O O O O O O O Hf O O O O O O Hf Hf O Hf Hf Hf Hf O Hf O O Hf Hf Hf O O O O O O Hf Hf O O O O O O O Hf O O Hf O O O O O Hf O Hf O O O O O O O Hf O Hf O Hf Hf O O O Hf O Hf Hf O O O O O Mg Al Mg Al", "tags": "111001111100101010001101100110101000101010111000011100101001101101110101111211211211111112111211211121221121112122111221211122121221121121112211111111111", "positions_angstrom": [[0.771, 2.83, 12.555], [4.222, 4.767, 10.688], [3.51, 7.694, 11.352], [3.596, 3.694, 6.844], [5.059, 10.08, 8.664], [7.725, 8.073, 13.862], [3.701, 6.021, 11.572], [5.974, 1.446, 15.4], [5.822, 8.838, 11.42], [0.088, 8.805, 13.874], [6.963, 6.134, 8.431], [6.933, 4.547, 8.722], [0.341, 10.409, 11.31], [4.485, 0.013, 5.453], [6.985, 9.413, 14.499], [4.47, 0.942, 7.967], [2.96, 1.233, 14.507], [0.477, 1.61, 8.11], [4.698, 9.013, 7.516], [1.615, 8.083, 7.302], [5.93, 2.075, 12.505], [10.289, 5.817, 9.599], [4.222, 6.594, 6.796], [0.188, 4.073, 11.687], [7.848, 3.363, 11.096], [10.227, 4.294, 7.453], [6.672, 10.283, 8.83], [4.241, 9.19, 11.347], [6.938, 4.43, 13.294], [5.058, 1.201, 6.45], [3.56, 8.787, 15.099], [3.952, 9.093, 6.052], [9.956, 10.51, 9.942], [4.401, 7.62, 5.516], [2.312, 8.982, 6.093], [0.42, 6.954, 7.23], [3.914, 10.261, 12.479], [8.428, 6.353, 7.728], [4.262, 3.322, 9.918], [5.656, 6.439, 7.539], [7.833, 7.652, 12.286], [4.059, 3.789, 8.391], [7.23, 3.035, 12.581], [3.447, 2.26, 10.811], [7.171, 3.216, 9.624], [4.502, 2.638, 6.0], [7.608, 0.792, 7.931], [0.862, 3.185, 7.928], [8.03, 2.126, 8.802], [6.555, 7.416, 11.325], [6.662, 7.0, 14.483], [0.846, 4.869, 10.422], [9.959, 5.845, 7.969], [2.048, 3.235, 6.827], [9.239, 8.051, 14.376], [10.395, 0.1, 8.364], [6.917, 6.989, 9.816], [1.39, 3.783, 9.354], [3.802, 5.15, 6.195], [4.104, 9.813, 9.887], [1.191, 7.672, 13.506], [8.996, 0.065, 7.502], [0.236, 2.745, 14.147], [5.272, 2.854, 15.664], [0.916, 9.347, 8.103], [9.258, 2.502, 14.905], [5.716, 2.624, 9.873], [10.072, 9.654, 12.563], [6.688, 1.162, 6.615], [1.981, 5.888, 11.008], [2.917, 7.122, 7.711], [5.5, 6.348, 12.001], [4.368, 0.469, 17.615], [3.921, 2.646, 19.511], [10.397, 5.835, 18.537], [6.735, 0.66, 23.587], [7.61, 3.603, 17.777], [1.457, 1.17, 19.351], [8.665, 6.436, 21.947], [9.092, 7.89, 19.763], [9.675, 8.6, 16.803], [9.929, 4.396, 21.205], [4.504, 3.473, 14.301], [5.315, 8.058, 15.832], [0.356, 4.375, 17.332], [9.24, 10.35, 18.765], [0.126, 10.164, 17.315], [5.501, 6.608, 18.805], [0.2, 2.753, 20.234], [5.263, 6.236, 22.456], [1.05, 9.063, 18.82], [5.527, 2.77, 20.729], [6.996, 10.032, 17.119], [3.576, 9.828, 22.415], [5.941, 10.734, 18.798], [10.334, 6.307, 20.56], [7.602, 8.014, 21.24], [4.022, 10.47, 19.901], [2.308, 3.162, 12.96], [2.151, 10.457, 16.967], [6.648, 5.238, 23.43], [1.299, 2.468, 16.624], [0.368, 7.937, 21.71], [5.495, 10.279, 22.396], [3.095, 9.246, 18.588], [6.635, 8.841, 19.486], [7.409, 3.103, 21.497], [6.138, 6.588, 20.693], [6.78, 7.278, 17.205], [3.478, 7.946, 20.054], [1.987, 2.899, 21.331], [9.513, 3.186, 18.567], [2.74, 0.971, 21.159], [6.061, 8.307, 22.567], [9.167, 3.693, 16.029], [5.4, 5.433, 13.939], [1.614, 5.016, 15.723], [6.381, 0.692, 20.779], [4.621, 4.523, 21.433], [8.933, 1.081, 15.698], [3.509, 6.968, 22.958], [2.937, 4.554, 20.232], [3.884, 2.945, 16.545], [8.155, 8.497, 18.01], [8.544, 9.694, 21.858], [9.888, 1.228, 21.302], [1.622, 9.537, 11.025], [8.9, 2.823, 23.536], [4.002, 5.413, 18.806], [1.836, 6.062, 20.924], [4.456, 1.714, 21.983], [3.988, 1.736, 12.668], [0.596, 1.439, 11.818], [8.178, 1.352, 22.417], [0.778, 9.803, 14.972], [10.216, 9.697, 20.576], [8.302, 4.479, 22.632], [6.551, 2.202, 18.714], [1.622, 3.753, 18.82], [6.925, 5.071, 18.727], [2.459, 8.095, 21.714], [1.454, 10.026, 21.463], [2.826, 1.867, 17.95], [2.352, 3.238, 15.066], [4.444, 6.325, 15.513], [6.355, 3.919, 16.165], [8.342, 2.352, 13.572], [4.441, 8.116, 17.652], [3.465, 5.74, 13.166], [1.534, 7.752, 11.584], [2.528, 10.193, 15.212], [2.545, 6.712, 14.718], [7.291, 0.322, 15.552]]}, "run_times": ["melt and quench of 2 cells with the learned potential PET-MAD, 64 runs (153 atoms): 1,910 to 5,342 s each on 4 vCPUs (AMD EPYC, Intel Xeon).", "r²SCAN relaxation, 128 runs (153 atoms): 105 to 599 s each on 16 vCPUs (AMD EPYC, Intel Xeon).", "HSE06 single point, 3 runs (153 atoms): 315 to 392 s each on 16 vCPUs (AMD EPYC)."]}